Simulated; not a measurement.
{"material": "amorphous Ga₀.₈Y₀.₂O₁.₅ on 4H-SiC", "family": "amorphous insulators on GaN and silicon carbide", "design": {"channel": "4H-SiC", "host": "Ga", "guest": "Y", "share": 0.2, "nitrogen": 0}, "what": "one cell of amorphous Ga₀.₈Y₀.₂O₁.₅", "formula": "Ga37Y9O69", "method": "Quenched from the melt with the learned potential PET-MAD, which also gave the vibrations, and relaxed with its cell in r²SCAN (our DFT code). The gap with vibrations is from one snapshot, so its difference from the gap at rest is noisy. A gap is at Γ. It passes over one filled level for every 20 anions, and up to as many empty ones that are spread over fewer than ten atoms. The optical permittivity is from r²SCAN in VASP.", "check_against_measurements": {"summary": "Barriers for holes were compared with 18 photoemission values from three groups, mostly of simple oxides on GaN. A change of insulator within one group's values was 0.63 eV off, against 1.03 eV for predicting no change, but among the metal oxides alone it was hardly better than predicting no change. Barriers for electrons failed the same check (1.6 eV off, no better than no change), and oxynitrides, the interface's own dipole and the other properties are unchecked.", "properties": {"barrier for holes": {"bar": "missed, with an error in a change of 0.63 eV, where 0.5 was allowed and predicting no change gives 1.03", "least_change_taken_as_resolved": "0.65 eV"}}, "failed": {"barrier for electrons": "an error in a change of 1.63 eV, against a bar of 0.50 and 1.60 for predicting no change"}}, "known_limit": "Against 12 measured cases on GaN and SiC, ten of this method's conduction edges were within about 0.8 eV, as often high as low. MgO's was about 3 eV too low, and that of an oxide of Al and Ti 1.5 eV too high. So a change in the barrier for electrons between insulators was no better than predicting none.", "caveats": ["By our own rule, a cell is partly crystallised if its cations' strongest Bragg peak is over half a perfect crystal's. Glassy ones have 0.15 to 0.4 of it, and some lie between.", "The hybrid's gaps of these glasses can miss those of real films by about 2 eV either way. Silica's is 9.9 eV against a measured 8.9 (Afanas'ev and Stesmans, 2000), and MgO's barriers on GaN are 2.3 eV for holes and 0.1 for electrons, against a measured 1.2 and 2.8 (Supardan and colleagues, 2019)."], "quench_ps": 14.4, "partly_crystallised": false, "density_g_cm3": 4.987, "optical_permittivity_zz": 3.43, "gap_ev": {"r2scan": 3.088, "hse06": 4.208, "dielectric_dependent_pbe0": 5.361, "dielectric_dependent_pbe0_with_vibrations": 5.159}, "cations": {"Ga": {"anions_around": 4.324, "median_bond_angstrom": 1.873}, "Y": {"anions_around": 6.444, "median_bond_angstrom": 2.318}}, "largest_force_left_ev_angstrom": 0.038, "structure_from_learned_potential": {"lattice_angstrom": [[11.458, 0.0, 0.0], [0.0, 11.458, 0.0], [0.0, 0.0, 11.458]], "sites_fractional": [["O", 0.4909, 0.5248, 0.5905], ["Ga", 0.5732, 0.6086, 0.1432], ["O", 0.9173, 0.844, 0.7478], ["O", 0.8771, 0.1927, 0.7577], ["Ga", 0.4965, 0.5504, 0.4184], ["O", 0.9642, 0.5944, 0.7473], ["Y", 0.7427, 0.1653, 0.149], ["Y", 0.8825, 0.8934, 0.5528], ["Ga", 0.6342, 0.9285, 0.9777], ["O", 0.6475, 0.4833, 0.3979], ["O", 0.6147, 0.656, 0.7557], ["Ga", 0.5332, 0.6825, 0.616], ["O", 0.0243, 0.408, 0.2158], ["Ga", 0.4211, 0.9027, 0.7605], ["O", 0.3068, 0.0402, 0.0997], ["Y", 0.0493, 0.0941, 0.7671], ["Ga", 0.0844, 0.6775, 0.1091], ["Ga", 0.3483, 0.1922, 0.7897], ["O", 0.5911, 0.3309, 0.9191], ["Ga", 0.1927, 0.8391, 0.613], ["O", 0.3487, 0.6492, 0.4395], ["O", 0.6211, 0.1541, 0.718], ["O", 0.462, 0.5892, 0.2564], ["O", 0.9083, 0.4911, 0.4069], ["O", 0.0286, 0.9744, 0.9249], ["Ga", 0.9375, 0.3658, 0.5037], ["O", 0.4369, 0.8087, 0.6305], ["O", 0.0576, 0.1757, 0.1439], ["Ga", 0.8197, 0.9386, 0.2877], ["O", 0.2201, 0.5132, 0.2978], ["O", 0.0077, 0.37, 0.6526], ["Ga", 0.8912, 0.3553, 0.7732], ["O", 0.5574, 0.8746, 0.8426], ["O", 0.96, 0.9725, 0.3714], ["O", 0.6811, 0.0179, 0.2825], ["O", 0.1248, 0.7073, 0.8927], ["O", 0.2468, 0.2617, 0.2986], ["Ga", 0.0552, 0.5325, 0.3327], ["Ga", 0.4969, 0.1197, 0.6004], ["O", 0.3493, 0.7976, 0.8693], ["O", 0.8213, 0.3333, 0.0593], ["Ga", 0.5072, 0.7133, 0.8805], ["Ga", 0.7277, 0.4343, 0.9696], ["O", 0.7917, 0.3202, 0.5596], ["Ga", 0.9684, 0.3978, 0.0614], ["Ga", 0.6572, 0.0919, 0.4215], ["Y", 0.4394, 0.861, 0.4291], ["O", 0.2438, 0.6774, 0.1074], ["O", 0.0518, 0.6825, 0.2719], ["O", 0.3931, 0.052, 0.7134], ["O", 0.0194, 0.2532, 0.4153], ["Ga", 0.308, 0.649, 0.2618], ["O", 0.9945, 0.3835, 0.8949], ["O", 0.11, 0.9123, 0.1551], ["Ga", 0.2702, 0.6495, 0.8187], ["Ga", 0.3102, 0.1312, 0.3791], ["O", 0.5802, 0.7023, 0.4616], ["O", 0.8522, 0.9926, 0.1394], ["O", 0.3494, 0.1802, 0.5241], ["O", 0.5817, 0.2251, 0.4963], ["Ga", 0.5883, 0.1704, 0.8763], ["Ga", 0.0509, 0.5484, 0.8763], ["O", 0.9519, 0.7655, 0.0644], ["Ga", 0.764, 0.1759, 0.6428], ["Ga", 0.5015, 0.3379, 0.0613], ["O", 0.3639, 0.387, 0.1125], ["O", 0.3197, 0.8135, 0.2714], ["O", 0.0265, 0.5469, 0.036], ["O", 0.4325, 0.3043, 0.6985], ["Y", 0.5461, 0.4529, 0.7604], ["O", 0.2614, 0.8999, 0.4865], ["Y", 0.8012, 0.6932, 0.792], ["O", 0.5062, 0.7112, 0.04], ["Ga", 0.991, 0.6479, 0.5944], ["Ga", 0.162, 0.3794, 0.7114], ["O", 0.4184, 0.5801, 0.8366], ["Y", 0.1299, 0.8532, 0.3476], ["O", 0.0523, 0.7934, 0.5352], ["O", 0.1921, 0.4974, 0.8157], ["O", 0.7437, 0.8134, 0.9619], ["Ga", 0.3299, 0.3966, 0.2645], ["O", 0.2271, 0.6847, 0.6629], ["Ga", 0.1668, 0.0637, 0.1662], ["Ga", 0.0544, 0.8401, 0.8334], ["O", 0.1637, 0.9227, 0.7444], ["Ga", 0.6831, 0.3345, 0.4296], ["O", 0.8049, 0.8188, 0.3859], ["Ga", 0.0876, 0.2725, 0.2662], ["O", 0.7507, 0.4289, 0.7981], ["O", 0.4325, 0.1713, 0.9205], ["O", 0.7183, 0.6654, 0.1973], ["O", 0.7798, 0.0619, 0.5328], ["Ga", 0.4575, 0.0749, 0.1559], ["O", 0.4214, 0.4006, 0.3996], ["O", 0.2534, 0.4232, 0.585], ["Ga", 0.3844, 0.3378, 0.5432], ["O", 0.4257, 0.0469, 0.3127], ["O", 0.7946, 0.5843, 0.9599], ["O", 0.5494, 0.9979, 0.5097], ["O", 0.1931, 0.2287, 0.7676], ["Y", 0.7645, 0.6371, 0.3973], ["O", 0.1667, 0.0601, 0.3427], ["O", 0.5169, 0.9412, 0.0883], ["Ga", 0.8003, 0.7055, 0.0663], ["O", 0.608, 0.4659, 0.0814], ["O", 0.7438, 0.2303, 0.3285], ["Ga", 0.2474, 0.579, 0.5387], ["O", 0.0916, 0.565, 0.4972], ["O", 0.0219, 0.0481, 0.59], ["O", 0.6846, 0.0821, 0.9672], ["Ga", 0.9739, 0.9268, 0.0657], ["O", 0.5504, 0.2054, 0.1418], ["Y", 0.3454, 0.8424, 0.074], ["Ga", 0.0331, 0.0958, 0.442], ["O", 0.833, 0.6872, 0.58]]}, "structure_after_r2scan": {"lattice_angstrom": [[11.438, 0.191, 0.097], [0.191, 11.462, 0.128], [0.097, 0.128, 11.395]], "sites_fractional": [["O", 0.4891, 0.5298, 0.5916], ["Ga", 0.5775, 0.6089, 0.1438], ["O", 0.9172, 0.8385, 0.746], ["O", 0.8775, 0.1895, 0.7598], ["Ga", 0.4954, 0.5532, 0.4191], ["O", 0.9638, 0.5905, 0.7481], ["Y", 0.7387, 0.1642, 0.145], ["Y", 0.8823, 0.8926, 0.5525], ["Ga", 0.6299, 0.9251, 0.9752], ["O", 0.649, 0.4865, 0.3998], ["O", 0.6116, 0.6548, 0.7549], ["Ga", 0.5291, 0.6853, 0.6156], ["O", 0.0201, 0.4161, 0.2281], ["Ga", 0.4154, 0.901, 0.7619], ["O", 0.3014, 0.0482, 0.094], ["Y", 0.0546, 0.0915, 0.7624], ["Ga", 0.0879, 0.6669, 0.1066], ["Ga", 0.349, 0.1946, 0.7947], ["O", 0.5944, 0.3283, 0.9195], ["Ga", 0.1976, 0.8338, 0.607], ["O", 0.3444, 0.6508, 0.4368], ["O", 0.6235, 0.1472, 0.7199], ["O", 0.4643, 0.5914, 0.2564], ["O", 0.9078, 0.5, 0.4172], ["O", 0.0278, 0.9701, 0.9179], ["Ga", 0.9332, 0.3684, 0.5082], ["O", 0.4317, 0.8146, 0.6279], ["O", 0.0621, 0.2057, 0.1382], ["Ga", 0.8216, 0.9401, 0.2863], ["O", 0.2217, 0.5158, 0.2969], ["O", 0.0077, 0.3652, 0.6536], ["Ga", 0.8937, 0.3502, 0.7784], ["O", 0.5543, 0.8717, 0.8417], ["O", 0.9587, 0.9747, 0.3698], ["O", 0.68, 0.0178, 0.2807], ["O", 0.1228, 0.6998, 0.8915], ["O", 0.2504, 0.2672, 0.3047], ["Ga", 0.0563, 0.5377, 0.3384], ["Ga", 0.499, 0.1147, 0.605], ["O", 0.346, 0.7937, 0.8697], ["O", 0.8266, 0.3295, 0.0643], ["Ga", 0.5034, 0.7097, 0.8815], ["Ga", 0.7357, 0.4347, 0.9723], ["O", 0.7877, 0.3185, 0.5601], ["Ga", 0.9796, 0.3814, 0.0687], ["Ga", 0.6555, 0.0961, 0.4186], ["Y", 0.4392, 0.8671, 0.4221], ["O", 0.2459, 0.6813, 0.1055], ["O", 0.0563, 0.6864, 0.271], ["O", 0.3944, 0.0536, 0.7207], ["O", 0.0137, 0.2543, 0.4188], ["Ga", 0.3085, 0.6507, 0.2607], ["O", 0.9965, 0.3763, 0.8977], ["O", 0.1098, 0.9241, 0.1507], ["Ga", 0.2692, 0.6427, 0.8207], ["Ga", 0.305, 0.1282, 0.3821], ["O", 0.5764, 0.707, 0.4593], ["O", 0.8581, 0.9978, 0.1382], ["O", 0.3473, 0.1749, 0.5258], ["O", 0.5713, 0.2325, 0.5015], ["Ga", 0.588, 0.1698, 0.8778], ["Ga", 0.0503, 0.5398, 0.8768], ["O", 0.9549, 0.7624, 0.0661], ["Ga", 0.7668, 0.173, 0.6452], ["Ga", 0.5034, 0.3427, 0.0601], ["O", 0.365, 0.3941, 0.1122], ["O", 0.3196, 0.8156, 0.2672], ["O", 0.0368, 0.534, 0.0384], ["O", 0.4339, 0.304, 0.7011], ["Y", 0.5462, 0.4505, 0.7609], ["O", 0.2579, 0.9068, 0.4794], ["Y", 0.7984, 0.6926, 0.792], ["O", 0.5088, 0.7133, 0.0404], ["Ga", 0.9901, 0.6478, 0.595], ["Ga", 0.1628, 0.3762, 0.7077], ["O", 0.4185, 0.5745, 0.8442], ["Y", 0.1297, 0.8562, 0.342], ["O", 0.0555, 0.7916, 0.5334], ["O", 0.1932, 0.4909, 0.8119], ["O", 0.7465, 0.8134, 0.9612], ["Ga", 0.3339, 0.3992, 0.2659], ["O", 0.2334, 0.6802, 0.6624], ["Ga", 0.1595, 0.076, 0.1591], ["Ga", 0.0545, 0.835, 0.8277], ["O", 0.1659, 0.9163, 0.7389], ["Ga", 0.6785, 0.3355, 0.4322], ["O", 0.8103, 0.8185, 0.385], ["Ga", 0.0928, 0.282, 0.2756], ["O", 0.7538, 0.4303, 0.8015], ["O", 0.4328, 0.1731, 0.9256], ["O", 0.719, 0.6645, 0.1984], ["O", 0.7773, 0.0632, 0.5317], ["Ga", 0.4512, 0.0792, 0.1492], ["O", 0.4261, 0.4031, 0.3987], ["O", 0.2573, 0.4162, 0.5809], ["Ga", 0.3928, 0.3282, 0.5398], ["O", 0.4195, 0.0452, 0.3079], ["O", 0.802, 0.5832, 0.962], ["O", 0.5494, 0.9998, 0.5053], ["O", 0.1931, 0.2256, 0.7687], ["Y", 0.7618, 0.641, 0.4002], ["O", 0.1597, 0.0696, 0.3355], ["O", 0.5121, 0.9421, 0.0875], ["Ga", 0.8041, 0.7038, 0.0668], ["O", 0.6108, 0.4666, 0.0791], ["O", 0.7326, 0.2277, 0.3293], ["Ga", 0.2504, 0.5736, 0.5399], ["O", 0.0943, 0.5636, 0.5007], ["O", 0.0165, 0.0451, 0.5895], ["O", 0.683, 0.077, 0.969], ["Ga", 0.9751, 0.9227, 0.0611], ["O", 0.5462, 0.206, 0.1425], ["Y", 0.3425, 0.8475, 0.0722], ["Ga", 0.0258, 0.0961, 0.4408], ["O", 0.831, 0.6906, 0.5827]]}, "run_times": ["r²SCAN and HSE06 on the channel's crystal in our DFT code (8 atoms): 8 s on 16 vCPUs (Intel Xeon).", "melt, quench and vibrations of the glass with PET-MAD, 6 runs (115 atoms): 2,628 to 3,649 s each on 4 vCPUs (AMD EPYC).", "r²SCAN relaxation of the glass in our DFT code, 6 runs (115 atoms): 201 to 495 s each on 16 vCPUs (AMD EPYC).", "levels of the glass in our DFT code, once with HSE06 and twice with dielectric-dependent PBE0, 6 runs (115 atoms): 337 to 720 s each on 16 vCPUs (AMD EPYC, Intel Xeon).", "melt and quench of the insulator on the channel with PET-MAD, 10 runs (290 atoms): 922 to 2,037 s each on 16 vCPUs (AMD EPYC, Intel Xeon).", "r²SCAN relaxation of the stack in our DFT code, 10 runs (386 atoms): 173 to 498 s each on 16 vCPUs (AMD EPYC, Intel Xeon)."]}